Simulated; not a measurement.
{"formula": "H2BOF3", "space_group": "P2_1/c", "property": "band gap under pressure", "method": {"name": "r²SCAN+rVV10, from cells of slightly less and more volume with the shape and atoms relaxed, at 0 K", "program": "dft", "known_error": "In our tests of r²SCAN on nine mostly stiff crystals without moments, the gap's dE/d ln V was on average 1.0 eV from the measured one and its dE/dP 7 meV per GPa, though a soft crystal's error per GPa can be many times that."}, "notes": ["Its molecules, chains or layers are only weakly bound to one another, so the modulus, and any slope per GPa, is rough.", "The remaining notes are on the crystal's structure and ground state.", "In a crystal of molecules, the gap in r²SCAN+rVV10 was typically 35 to 45% narrower than by G₀W₀ in our tests."], "values": {"gap_slope_with_pressure_meV_per_GPa": 188, "gap_slope_with_log_volume_eV": -3.04, "least_direct_gap_slope_with_log_volume_eV": -3.04, "hydrostatic_bulk_modulus_GPa": 16.1}, "structure": {"cell": {"a": 4.602, "b": 7.688, "c": 8.165, "beta": 116.65}, "sites": [["H", "4e", 0.0009, 0.1535, 0.3238], ["H", "4e", 0.3245, 0.5393, 0.2668], ["B", "4e", 0.3906, 0.7031, 0.8762], ["O", "4e", 0.199, 0.632, 0.2899], ["F", "4e", 0.2151, 0.611, 0.9454], ["F", "4e", 0.311, 0.24, 0.9905], ["F", "4e", 0.4248, 0.608, 0.7401]], "relaxed_in": "r²SCAN+rVV10", "starting_structure": "a calculated one from the Materials Project"}, "ground_state": {"method": "r²SCAN+rVV10", "program": "dft", "energy_above_hull_meV_per_atom": 0, "band_gap_eV": 8.85, "magnetic_order": "none"}, "notes_on_the_results": {"notes": ["With 2% less and more volume (steps of 0.02 in ln V), and the shape and atoms relaxed, the pressure changes by +0.35 and −0.30 GPa, which is a bulk modulus of 16.1 GPa. Each 1% of volume changes a by 0.40%, b by 0.31% and c by 0.40%, and the angles too.", "The r²SCAN+rVV10 gap changes by +62 meV when squeezed and by −60 meV when stretched, so dE/d ln V is −3.04 eV and dE/dP is 188.4 meV per GPa.", "The gap stays direct, so the least direct gap has nearly the same slope."]}, "run_times": {"this_property": ["r²SCAN+rVV10 relaxation in a fixed cell, 9 runs (28 atoms, 160 k-points): from 10 s (3 steps) to 51 s (5 steps) on 16 vCPUs, summing to 2.9 min.", "r²SCAN+rVV10 single point with band energies, 3 runs (28 atoms, 45 k-points, bands at 48 k-points): 9 to 17 s each on 16 vCPUs, summing to 36 s.", "Together these used 56 vCPU-minutes."]}}